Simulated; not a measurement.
{"formula": "Ni3Mn2Ti(PO4)6", "space_group": "P1", "property": "band gap", "method": {"name": "HSE06, without phonons or spin–orbit coupling", "program": "dft", "known_error": "In our tests on 44 magnetic insulators of 3d metals, HSE06 missed the measured gap, mostly an edge of absorption, by 0.7 eV on average, and was usually too wide."}, "notes": ["Whether the gap is direct is judged in the zone of the magnetic cell, which is twice as large as the crystal's primitive cell and folds its bands.", "HSE06 can hold up moments and open a false gap in a compound that is really a metal, as many with one d electron or a mixed valence are.", "The remaining notes are on the crystal's structure and ground state.", "r²SCAN+U can choose the wrong magnetic order, or give one to a crystal that really has none.", "With a U, an order of the d orbitals can distort a crystal far more than it really does."], "caution": "The crystal's structure or ground state is in some doubt; see the notes after the results.", "values": {"band_gap_eV": 1.34, "gap_type": "direct", "least_direct_gap_eV": 1.34, "sizes_of_the_largest_moments_within_atomic_spheres_μB": {"Mn": 3.45, "Ni": 1.79, "O": 0.39}}, "structure": {"cell": {"a": 8.159, "b": 8.161, "c": 8.5, "alpha": 117.2, "beta": 93.68, "gamma": 116.77}, "sites": [["Ni", "1a", 0, 0, 0], ["Ni", "1a", 0.2202, 0.572, 0.8098], ["Ni", "1a", 0.7233, 0.579, 0.311], ["Mn", "1a", 0.36, 0.2917, 0.6643], ["Mn", "1a", 0.8615, 0.2931, 0.1561], ["Ti", "1a", 0.5038, 0.9959, 0.4972], ["P", "1a", 0.112, 0.8038, 0.612], ["P", "1a", 0.3062, 0.4942, 0.1263], ["P", "1a", 0.4255, 0.076, 0.1828], ["P", "1a", 0.6133, 0.7727, 0.7024], ["P", "1a", 0.817, 0.4901, 0.9027], ["P", "1a", 0.9093, 0.0825, 0.4043], ["O", "1a", 0.0184, 0.9208, 0.7361], ["O", "1a", 0.0918, 0.3251, 0.0869], ["O", "1a", 0.1048, 0.2456, 0.5742], ["O", "1a", 0.1986, 0.7265, 0.6979], ["O", "1a", 0.2737, 0.0931, 0.0857], ["O", "1a", 0.2793, 0.9976, 0.6031], ["O", "1a", 0.331, 0.4612, 0.9401], ["O", "1a", 0.3475, 0.7233, 0.2684], ["O", "1a", 0.3985, 0.8614, 0.0455], ["O", "1a", 0.4029, 0.1074, 0.3726], ["O", "1a", 0.4438, 0.4648, 0.226], ["O", "1a", 0.4453, 0.5762, 0.6963], ["O", "1a", 0.5365, 0.8649, 0.6159], ["O", "1a", 0.6111, 0.317, 0.73], ["O", "1a", 0.6371, 0.2624, 0.2355], ["O", "1a", 0.7139, 0.6714, 0.5776], ["O", "1a", 0.7443, 0.1104, 0.4694], ["O", "1a", 0.7467, 0.9603, 0.9011], ["O", "1a", 0.7784, 0.4295, 0.0535], ["O", "1a", 0.8543, 0.8536, 0.3256], ["O", "1a", 0.857, 0.7118, 0.9672], ["O", "1a", 0.9345, 0.149, 0.259], ["O", "1a", 0.9656, 0.4429, 0.8378], ["O", "1a", 0.9762, 0.6232, 0.4103]], "relaxed_in": "r²SCAN+U (U = 2.4 eV on Ni, 1.7 eV on Mn and 1.4 eV on Ti)", "starting_structure": "a calculated one from the Materials Project"}, "ground_state": {"method": "r²SCAN+U", "program": "dft", "energy_above_hull_meV_per_atom": 121, "band_gap_eV": 0.49, "magnetic_order": "antiferromagnetic"}, "notes_on_the_results": {"notes": ["The remaining notes are on the crystal's structure and ground state.", "The crystal's relaxation began in space group R3 with 36 atoms in the primitive cell, and didn't keep that symmetry."]}, "run_times": {"this_property": ["HSE06 single point with band energies (72 atoms, 4 k-points, bands at 5 k-points, spin-polarised): 2.2 min on 32 vCPUs (AMD EPYC)."]}}